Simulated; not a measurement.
{"formula": "AgSF", "space_group": "P-1", "property": "orbital make-up of the electronic states", "method": {"name": "r²SCAN, with Löwdin's projections of the states", "program": "our DFT code", "known_error": "In our tests on 61 crystals, our DFT code and VASP agreed within 0.05 eV on a centre and 1 point on a share nine times in ten, but another choice of orbitals often changes a share by 10 to 60% of itself, and typically moves a centre by 0.1 eV, or by 0.3 for an early metal's d and 0.7 for a metal's p."}, "notes": ["Our DFT code projects the states on free atoms' orbitals, made orthogonal by Löwdin's method, and our own script averages over energy, so counts and shares are approximate.", "A shell's centre is the mean energy of the middle 80% of its filled states, over all its element's atoms, and its marks are the means around their 10% and 90% points. Its count includes its share of the bonds, so a formally empty shell has one too.", "What a shell has below the lowest energy that is counted, as in the 2s bands of N, O and F, is left out, so its count can be short.", "Energies are from the Fermi level, and states are counted down to −12 eV. A shell may have gaps between its marks, so its centre is a mean and needn't be a level. Weight in a distant band can pull a mark far out, and the centre too.", "Densities of states are of both spins, and are converged to about 5%, except beside narrow peaks and in dips. Those at the Fermi level are averaged over about 0.1 eV, so beside a steep edge they take in its tail.", "The rest of the states lies in shells that aren't named, such as most elements' outer s, or in no orbital, as between the atoms. Most metals' empty p shells aren't projected on, so their neighbours' counts and shares take in part of that weight.", "The remaining notes are on the crystal's structure and ground state.", "r²SCAN puts Cu's and Ag's filled d levels too high, so such a compound's gap is typically 1 to 2 eV too narrow, and can close."], "values": {"filled_shells": {"Ag 4d": {"electrons_per_atom": 9.7, "centre_eV": -3.13, "lower_mark_eV": -4.9, "upper_mark_eV": -1.5}, "S 3p": {"electrons_per_atom": 3.9, "centre_eV": -4.39, "lower_mark_eV": -6.7, "upper_mark_eV": -0.9}, "F 2p": {"electrons_per_atom": 5.7, "centre_eV": -3.35, "lower_mark_eV": -4.8, "upper_mark_eV": -1.5}}, "states_at_the_fermi_level_per_eV_per_atom": 0.14, "mean_states_per_eV_per_atom_in_ranges_from_the_fermi_level": {"−1.5 to 0 eV": 0.47, "−0.3 to 0 eV": 0.22, "0 to 0.3 eV": 0.15, "0 to 1.5 eV": 0.22}, "shares_at_the_fermi_level_percent": {"S 3p": 61, "Ag 4d": 28, "F 2p": 7, "the rest": 5}, "states_at_the_fermi_level_per_eV_per_atom_of_its_element": {"Ag 4d": 0.12, "S 3p": 0.25, "F 2p": 0.028}}, "structure": {"cell": {"a": 4.352, "b": 4.308, "c": 6.1, "alpha": 92.39, "beta": 94.55, "gamma": 115.51}, "sites": [["Ag", "2i", 0.1503, 0.3326, 0.2772], ["S", "2i", 0.2799, 0.8921, 0.0582], ["F", "2i", 0.2265, 0.3788, 0.6436]], "relaxed_in": "r²SCAN", "starting_structure": "a calculated one from the Alexandria database"}, "ground_state": {"method": "r²SCAN", "program": "our DFT code", "energy_above_hull_meV_per_atom": 76, "magnetic_order": "none"}, "notes_on_the_results": {"notes": ["Within 1.5 eV of the Fermi level the density of states, per eV and atom and averaged over about 0.1 eV, is highest (1.44) at −1.40 eV. Within 1.5 eV of the Fermi level it is lowest (0.000) at the upper end of that range."]}, "run_times": {"this_property": ["Our DFT code, r²SCAN single point with density of states (6 atoms, 486 k-points, 3,179-point k-mesh for the density of states): 27 s on 16 vCPUs (AMD EPYC)."]}}